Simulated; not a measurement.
{"formula": "Mg5(BO3)3F", "space_group": "Pnma", "property": "point defect", "of": {"defect": "Al on Mg's site", "site": ["Mg", "4c", 0.0808, 0.25, 0.0027]}, "method": {"name": "HSE06 supercell at one k-point, with the atoms held where r²SCAN left them after a search in PBEsol, and corrected for its size", "program": "VASP 6.6.1, with our DFT code for the band gap and the permittivities, and pydefect 0.10.1 for the correction", "known_error": "Twenty donors' levels were 0.13 eV from measured ones on average, but the eight deeper than 0.1 eV were 0.3 off and the worst 1.2."}, "notes": ["Only the nearest neighbours are listed, so longer bonds may be left out.", "The remaining notes are on the crystal's structure and ground state.", "The gap in r²SCAN is typically 20 to 30% too narrow, by our tests."], "caution": "Some of these results are doubtful; see the notes after them.", "structure": {"cell": {"a": 10.046, "b": 14.822, "c": 4.528}, "sites": [["Mg", "4c", 0.0808, 0.25, 0.0027], ["Mg", "8d", 0.1312, 0.0571, 0.4996], ["Mg", "8d", 0.1515, 0.6487, 0.4891], ["B", "4c", 0.2223, 0.25, 0.4538], ["B", "8d", 0.0743, 0.576, 0.0354], ["O", "4c", 0.2537, 0.25, 0.7486], ["O", "8d", 0.0079, 0.1352, 0.8112], ["O", "8d", 0.0542, 0.5546, 0.7431], ["O", "8d", 0.1845, 0.5455, 0.194], ["O", "8d", 0.2007, 0.171, 0.2975], ["F", "4c", 0.4427, 0.25, 0.1849]], "relaxed_in": "r²SCAN", "starting_structure": "a calculated one from the Materials Project"}, "values": {"host_band_gap_eV": 7.27, "stable_charges": [1, -1], "transition_levels": [{"charges": "+1/-1", "above_valence_band_eV": 6.32, "below_conduction_band_eV": 0.95}]}, "ground_state": {"method": "r²SCAN", "program": "our DFT code", "energy_above_hull_meV_per_atom": 0, "magnetic_order": "none"}, "notes_on_the_results": {"notes": ["Charges from +1 to −1 were calculated, in a supercell of 144 atoms whose images lie 9.1 Å apart. There, at one mean-value k-point, away from Γ, VASP relaxed 14 defect structures with PBEsol, and then, with r²SCAN, the best at each charge that the defect held. A relaxation stops, often at its first step in the second functional, once it is predicted to gain under 4 meV more in the first or 8 meV in the second, and that gain is counted. One that runs out of steps may have up to 50 meV left. The size correction (after Kumagai and Oba) uses a static permittivity of 6.5 to 7.2 by axis. Of three sites it is on the one that is lowest at a charge of +1, by 0.01 and 0.11 eV in PBEsol. Its other charges were started only there, and on another site its levels may differ.", "VASP then ran HSE06 on three of the defect's structures and on the perfect cell, with the atoms held. Those are the states that were stable in r²SCAN or might become so, and the hybrid hasn't tested any other charge. The valence-band top is the perfect cell's highest level, moved by r²SCAN's step from its k-point to the true top, and the gap of 7.3 eV is HSE06's by our DFT code.", "As the Fermi level rises through the gap, the defect's charge goes from +1 to −1. (+1/−1) lies 6.32 eV above the valence-band top and 0.95 eV below the conduction-band bottom. It takes more than one electron at once (negative U), and there the charge 0 lies 0.30 eV higher.", "Counting from the valence-band top, the study from r²SCAN's energies, in the same gap, has (+1/0) at 5.62 eV; (0/−1) unsettled at 7.07 eV. That study's energy at a charge of 0 isn't plain r²SCAN's, whose self-interaction tends to spread a carrier. The trapped electron's energy is taken from its orbital, as calculated in the same structure without that carrier. Not all of that study's levels are settled.", "At a charge of +1, it has 1 F at 1.87 Å and 5 O at 1.88 to 2.00 Å, where Mg had 1 F at 1.98 Å and 5 O at 2.04 to 2.15 Å. At a charge of −1, it has 4 O at 1.89 to 2.20 Å, 1 F at 2.12 Å and 1 B at 2.29 Å, where Mg had 1 F at 1.98 Å and 5 O at 2.04 to 2.15 Å (of which 1 O is now 2.96 Å away), and lies 0.3 Å off the site, and one O atom has moved 1.0 Å away from the defect's site.", "With self-interaction taken out, the study in r²SCAN traps an electron 1.65 eV from the conduction-band bottom, at a charge of 0. Methods can differ by half an eV or more on such a carrier, even on one structure.", "HSE06 often makes so wide a gap too narrow, by a few tenths of an eV or, in the widest, by over 2 eV, so levels may lie further from one edge or both than is given, and one just inside the true gap may be missed."]}, "run_times": {"this_property": ["Our DFT code, r²SCAN single point (72 atoms, 16 k-points): 11 s on 16 vCPUs (AMD EPYC).", "Our DFT code, HSE06 single point with band energies (72 atoms, 8 k-points, bands at 1 k-point): 3.1 min on 32 vCPUs (AMD EPYC).", "Our DFT code, r²SCAN single point with band energies (72 atoms, 32 k-points, bands at 4 k-points): 20 s on 16 vCPUs (AMD EPYC).", "Our DFT code, r²SCAN DFPT Γ-point phonons, permittivity and Born charges with their ground state (72 atoms, 16 k-points, further k-points of its own for the field's response): 5.1 min on 16 vCPUs (AMD EPYC).", "pydefect, finite-size charge corrections, 23 runs: 2 to 12 s each on 4 vCPUs, summing to 91 s.", "Its runs, timed or not, include those on the perfect crystal, and the semilocal search for the defect's structures."]}}